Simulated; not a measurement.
{"step": "CH3CH2C(O)CHCHCHC* → CH3CH2C(O)CHCCHC* + H*", "face": "Ru(0001)", "about": "Part of a network of reactions for the thermal atomic layer deposition of Ru on itself. The slab was cut from the crystal at rev-vdW-DF2's lattice (a = 2.711, c = 4.276 Å), and is 6.4 Å thick, with its lowest 50% of atoms held. In rev-vdW-DF2's tests of this slab with Cl, CO and an adatom, a finer k-mesh than the energies' moved an energy of adsorption by up to 0.01 eV (0.5%), a wider cell (where the site was the same) by 0.01 eV (0.6%), and more held layers by 0.07 eV (3.3%), where the percentages are of those energies' mean size.", "method": "Plane-wave PAW DFT in our DFT code. rev-vdW-DF2 made the structures and vibrations, from starts that learned potentials proposed, and r²SCAN+rVV10, optB88-vdW and RPBE are single points on those structures. optB88-vdW is close kin to rev-vdW-DF2, so their agreement shows little, and RPBE has no dispersion, so it binds large fragments too weakly. A star marks what is adsorbed. Each fragment is alone in its cell on a clean face, where a film that grows is crowded and rough. Energies are electronic, with no zero-point energy unless they say so. The slab is Ru64, with its lowest 32 atoms held, in a cell of 1.02 nm² by 25 Å, with a dipole correction. Its k-mesh is 2×2 shifted for structures and 3×3 shifted for energies, which are extrapolated from a Gaussian smearing of 0.2 eV. Each energy had a search for lower electronic states. rev-vdW-DF2's also tested for a magnet, and the other methods have spin only where it found one. Wavenumbers are with the slab held still, so by the reduced mass the stretch of a bond to one of its atoms is too low, by up to about half where that atom is much the lighter. Reactants and products are each at their lowest found, and apart, from runs that aren't among those timed here. Atoms count as bonded within 1.22 times the sum of their covalent radii plus 0.1 Å, and hollows of different stacking aren't told apart.", "search": "The learned potential PET-MAD began 18 scans and 40 guesses with the bonds half made, and refined the lowest, which it also tried at 24 other places. Another learned potential climbed from 32 copies of the lowest tops. DFT tried 3 of the lowest paths, and a lower one may exist. Moves between sites and conformers are taken to be faster than the step. One calculator jumped between all these structures, which is the likely cause of any warning on its trajectory's energy.", "known_errors": ["Against 15 barriers of small molecules on Ru, Rh, Ir and NiAl, derived from measurements (three are those of functionals that match molecular beams, one of them RPBE), the mean absolute error was 0.41 eV (46% of the mean size) in rev-vdW-DF2, 0.50 (55%) in r²SCAN+rVV10, 0.35 (39%) in optB88-vdW and 0.16 (18%) in RPBE. On average rev-vdW-DF2 put the 7 from the gas 0.56 eV (77%) too low, the 5 splittings on the surface 0.29 eV (31%) too low and the 3 recombinations 0.28 eV (22%) too high. In rev-vdW-DF2, 29 differences between them of over 0.2 eV (0.87 on average) were 58% off, and 86% had the right sign. So rev-vdW-DF2 missed our pass mark (0.2 eV and 25%, with differences under 50% off and 85% right in sign). RPBE met it. Trends between faces are barely tested. No measured case had a halogen, a precursor or a large ligand, or was on Mo or a silicide.", "A random 162 steps were searched again on PET-MAD alone, about three times as hard and from another seed. In rev-vdW-DF2 its top was over 0.1 eV lower (about 14% of a typical barrier) in 24, and that much higher in 11. Only 10 of the lower ones were converged saddles that lead to the products, and those were at most 0.5 eV lower.", "As a test of the program alone, VASP made r²SCAN+rVV10 single points on the same structures for 1099 steps of smaller fragments without spin. Its barriers differed from our DFT code's by a mean 0.004 eV (0.6% of their mean size), and by at most 0.03."], "outcome": "The top is a saddle that was converged on DFT's forces, with a negative curvature along its mode. DFT relaxations from its two sides gave the structures before and after it. Those could stop at 0.05 eV/Å, so either may be a shelf and no true minimum.", "top_above_the_reactants_eV": {"rev-vdW-DF2": 0.37, "r²SCAN+rVV10": 0.39, "optB88-vdW": 0.37, "RPBE": 0.3, "range": "0.09 eV, 25% of their mean size (0.02 eV without RPBE)"}, "reaction_energy_eV": {"rev-vdW-DF2": -0.26, "r²SCAN+rVV10": -0.3, "optB88-vdW": -0.23, "RPBE": -0.18, "range": "0.12 eV, 49% of their mean size (0.07 eV without RPBE)", "signs": "agree"}, "rates": {"about": "By transition-state theory, at kT/h over the highest in free energy of the top and the two sides, with no tunnelling, diffusion or count of equivalent paths. Where two fragments meet, a constant is per site, and is to be multiplied by both coverages. The adsorbate's atoms vibrate harmonically on a rigid slab, with imaginary modes and those under 50 cm⁻¹ raised to that, which understates the entropy of what is loosely bound.", "°C": [200, 300, 400], "forward": {"rev-vdW-DF2_zero_point_change_to_the_top_eV": -0.11, "rev-vdW-DF2_prefactor_over_the_top_at_300_°C_per_s": "1.3e+13", "log10_rate_constant_per_s": {"rev-vdW-DF2": [10.2, 10.8, 11.2], "r²SCAN+rVV10": [10.0, 10.6, 11.1], "optB88-vdW": [10.3, 10.8, 11.2], "RPBE": [11.0, 11.4, 11.7], "range": [1.0, 0.8, 0.6], "range_without_RPBE": [0.3, 0.2, 0.1]}}, "backward": {"rev-vdW-DF2_zero_point_change_to_the_top_eV": 0.01, "rev-vdW-DF2_prefactor_over_the_top_at_300_°C_per_s": "2.5e+13", "log10_rate_constant_per_s": {"rev-vdW-DF2": [6.5, 7.8, 8.7], "r²SCAN+rVV10": [5.9, 7.3, 8.2], "optB88-vdW": [6.9, 8.1, 8.9], "RPBE": [8.1, 9.1, 9.8], "range": [2.2, 1.8, 1.6], "range_without_RPBE": [1.0, 0.8, 0.7]}}}, "in_rev-vdW-DF2": {"apart": {"CH3CH2C(O)CHCHCHC*": "C to 3 Ru; C to 1 Ru (×3); C to 2 Ru; O to 1 Ru", "CH3CH2C(O)CHCCHC*": "C to 3 Ru; C to 1 Ru (×2); C to 2 Ru; O to 1 Ru", "H*": "H to 3 Ru"}, "along_the_path": {"before": {"eV_against_the_top_on_the_structures_mesh": -0.28, "parting_C4–H5_Å": 1.15, "bonded": "C to 3 Ru; C to 1 Ru (×2); C to 2 Ru; H to 1 Ru; O to 1 Ru"}, "top": {"eV_against_the_top_on_the_structures_mesh": 0.0, "parting_C4–H5_Å": 1.57, "bonded": "C to 3 Ru; C to 1 Ru (×2); C to 2 Ru; H to 1 Ru; O to 1 Ru"}, "after": {"eV_against_the_top_on_the_structures_mesh": -0.58, "parting_C4–H5_Å": 2.93, "bonded": "C to 3 Ru; C to 1 Ru (×2); C to 2 Ru; H to 3 Ru; O to 1 Ru"}}, "at_the_top": {"bonds_to_the_slab_Å": {"C1–Ru(s)": [2.0, 2.03, 2.09], "C2–Ru(s)": [2.17], "C4–Ru(s)": [2.1, 2.28], "H5–Ru(s)": [1.68], "C6–Ru(s)": [2.26], "O9–Ru(s)": [2.09]}, "own_bonds_Å": {"C1–C2": 1.44, "C2–C4": 1.46, "C4–C6": 1.46, "C6–C8": 1.43, "C8–O9": 1.29, "C8–C10": 1.52, "C10–C13": 1.52}, "bader_charge_e": -1.12, "bader_charges_e": {"C1": -0.5, "C2": -0.09, "C4": -0.22, "C6": -0.14, "C8": 0.75, "O9": -1.1, "C10": 0.04, "C13": 0.02}, "work_function_eV": {"clean": 5.3, "with_it": 4.41}, "d_band_centre_of_the_bonded_atoms_when_clean_eV": -1.46, "largest_move_of_a_slab_atom_Å": 0.15, "wavenumbers_cm-1": "819i 60 74 85 138 193 210 246 291 326 330 402 449 468 484 510 514 555 623 663 760 798 839 868 980 1020 1039 1069 1121 1139 1166 1234 1268 1300 1359 1386 1391 1417 1433 1437 1790 2893 2906 2968 2990 3013 3019 3029", "structure_Å": "C1 0.00 0.00 1.25; C2 -1.13 -0.35 2.07; H3 -1.06 -1.10 2.87; C4 -2.44 0.18 1.69; H5 -2.48 1.75 1.75; C6 -3.63 -0.47 2.23; H7 -3.43 -1.38 2.81; C8 -4.87 0.16 2.55; O9 -5.26 1.30 2.12; C10 -5.73 -0.52 3.60; H11 -5.61 -1.61 3.50; H12 -5.28 -0.25 4.57; C13 -7.20 -0.11 3.59; H14 -7.32 0.98 3.68; H15 -7.68 -0.42 2.64; H16 -7.74 -0.60 4.41; Ru(s) -1.38 -0.94 0.00; Ru(s) 0.03 1.59 0.05; Ru(s) 1.40 -0.91 0.10; Ru(s) -2.68 1.52 0.10; Ru(s) -4.10 -0.92 0.07; Ru(s) -5.41 1.47 0.04"}}, "run_times": ["a search for a fragment's poses with the learned potential PET-MAD (80 atoms): 250 s on 16 vCPUs (AMD EPYC).", "a search for a step's saddles with the learned potential PET-MAD (80 atoms): 478 s on 16 vCPUs (AMD EPYC).", "rev-vdW-DF2 search for a saddle and its ends in our DFT code, with the learned potential PET-MAD choosing the steps, 2 runs (80 atoms): 286 to 655 s each on 16 vCPUs (AMD EPYC).", "rev-vdW-DF2 relaxation of a slab in our DFT code (64 atoms): 29 s on 16 vCPUs (AMD EPYC).", "rev-vdW-DF2 single point on a slab in our DFT code, with a search for lower electronic states, 3 runs (64 to 80 atoms): 18 to 319 s each on 16 vCPUs (AMD EPYC).", "r²SCAN+rVV10 single point on a slab in our DFT code, with a search for lower electronic states, 2 runs (64 to 80 atoms): 115 to 139 s each on 16 vCPUs (AMD EPYC).", "optB88-vdW single point on a slab in our DFT code, with a search for lower electronic states, 2 runs (64 to 80 atoms): 35 to 61 s each on 16 vCPUs (AMD EPYC).", "RPBE single point on a slab in our DFT code, with a search for lower electronic states, 2 runs (64 to 80 atoms): 31 to 41 s each on 16 vCPUs (AMD EPYC).", "searches for saddles and their ends with a learned potential, and not DFT (80 atoms): 19 s on one shared H100.", "rev-vdW-DF2 force constants of an adsorbate by finite differences in our DFT code, 3 runs (80 atoms): 403 to 432 s each on 16 vCPUs (AMD EPYC)."]}